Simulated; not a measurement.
{"formula": "MnPtCr2O8", "space_group": "Cmmm", "property": "plasma frequency and Fermi velocity", "method": {"name": "r²SCAN+U (U = 1.7 eV on Mn and 1 eV on Cr)", "program": "The DFT code and BoltzTraP2 26.3.1", "known_error": "In our tests on 28 metals, its plasma frequencies missed the measured ones by 13% in the median and were mostly too high, most of all in the magnets Fe and FeSn, at 1.7 and 2.6 times the measured."}, "notes": ["BoltzTraP2 interpolated the bands from 737 irreducible k-points. The sums over the Fermi surface are at 300 K, without spin–orbit coupling. The plasma frequency is Drude's, unscreened. All electrons are taken to have one mean free path λ, which isn't calculated. Correlations that make electrons heavier are left out.", "These figures depend on the U, and this method can leave a real Mott insulator metallic.", "These are the figures of the magnetic order that is given, and can change much with that order.", "The remaining notes are on the crystal's structure and ground state.", "r²SCAN+U can choose the wrong magnetic order, or give one to a crystal that really has none."], "caution": "Some of these results are doubtful; see the notes after them.", "values": {"plasma_frequency_eV": 1.47, "rms_fermi_velocity_1e5_m_per_s": 1.86, "resistivity_times_mean_free_path_1e-16_ohm_m2": 45.7, "lowest_plasma_frequency_eV": 1.22, "highest_plasma_frequency_eV": 1.85, "resistivity_times_mean_free_path_along_best_axis_1e-16_ohm_m2": 32.8, "resistivity_times_mean_free_path_along_worst_axis_1e-16_ohm_m2": 57.8, "spin_polarisation_of_current_percent": 100}, "structure": {"cell": {"a": 6.266, "b": 6.323, "c": 5.938}, "sites": [["Mn", "2a", 0, 0, 0], ["Pt", "2d", 0, 0, 0.5], ["Cr", "4l", 0, 0.5, 0.2449], ["O", "4g", 0.3032, 0, 0], ["O", "4h", 0.3102, 0, 0.5], ["O", "8n", 0, 0.1959, 0.2389]], "relaxed_in": "r²SCAN+U (U = 1.7 eV on Mn and 1 eV on Cr)", "starting_structure": "a calculated one from the Alexandria database"}, "ground_state": {"method": "r²SCAN+U", "program": "dft", "energy_above_hull_meV_per_atom": 11, "magnetic_order": "ferrimagnetic"}, "notes_on_the_results": {"notes": ["The plasma frequency is 1.85 eV along a, 1.27 along c and 1.22 along b, with a root mean square of 1.47.", "The resistivity times λ is 32.8 × 10⁻¹⁶ Ω m² along a, 56.0 along c and 57.8 along b, with a harmonic mean of 45.7.", "The mean plasma frequency is 1.47 eV for the majority spin and 0.00 eV for the minority spin, which add in squares. In these sums the two spins have 0.24 and 0.00 states per eV and atom. With one relaxation time, the current's spin polarisation is 100%, in favour of the majority spin.", "In this method it has few carriers, whose number rests on a slight overlap of the bands, so these figures are only rough.", "The remaining notes are on the crystal's structure and ground state.", "The crystal comes out as a metal with its U, which suits insulators: a U favours moments, and an order of charges or orbitals that would open a gap can be missed."]}, "run_times": {"this_property": ["r²SCAN+U single point with band energies, 5 runs (12 atoms, 768 k-points, spin-polarised): from 18 s (bands at 123 k-points) to 36 s (bands at 737 k-points) on 16 vCPUs (AMD EPYC), summing to 2.2 min.", "BoltzTraP2, band interpolation and Boltzmann transport, 3 runs (12 atoms, 5 bands): from 3 s (123 irreducible k-points) to 5 s (737 irreducible k-points) on 4 vCPUs (AMD EPYC), summing to 12 s.", "Together these used 37 vCPU-minutes."]}}